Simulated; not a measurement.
{"formula": "Na2Li3FeO4", "space_group": "Pnnm", "property": "lattice thermal conductivity", "of": {"temperature_K": 300}, "method": {"name": "the phonons' Boltzmann equation with three-phonon, four-phonon and isotope scattering but none by spins, and wave-like tunnelling between branches, on forces from r²SCAN+U", "program": "The DFT code, phono3py 4.13 and FourPhonon 1.3, with our own scripts for the force constants", "known_error": "In our test of r²SCAN near 300 K on 7 crystals with such strongly damped phonons, it was typically a factor of 1.4 from the measured value, and mostly too low. None of those was a metal or a magnet, or held hydrogen."}, "notes": ["The crystal is taken as perfectly ordered, and any mixing of its elements on one kind of site, as in a solid solution, would usually lower the conductivity, and greatly if their masses differ widely.", "The conductivity is a mean over directions, for the perfect lattice as it is at 0 K, whether or not that survives to this temperature.", "The force constants were fitted to the forces in 36 randomly displaced supercells, with Born charges found by perturbation theory with PBEsol+U, on the crystal as relaxed in that, with a U of 3.5 eV on Fe.", "The forces are those of the antiferromagnetic state that was calculated, at 0 K. Heat that the spins carry is left out, and so is their scattering of phonons. That scattering would lower the lattice's part, above all where the spins are disordered. In our test at 300 K, MnF₂, MnO and MnTe, and NiO and Fe₂O₃ with a U, came out at 0.7 to 1.4 times their measured conductivities, but Cr₂O₃ at 3.4 times.", "The strongest bonds set the cubic forces' share, which says little of a loosely held atom.", "The carriers' medians are weighted by the heat that each mode carries, and that of the free path needn't be the product of the other two. These medians follow whichever modes still carry the heat, so more scattering can raise them.", "Branches are counted from the lowest at each wavevector.", "The phonons' mesh has 125 wavevectors, and a listed mode's share of the heat is that of all its equivalent wavevectors together. The modes nearest Γ also stand for the longer waves that the mesh misses, so their shares, and those of the lowest frequencies, depend on the mesh. The four-phonon rates are sampled at random, so the lifetime and share of a mode that is scattered mostly that way can be far off.", "Tunnelling between branches is in the conductivity, and is left out of the shares of the heat and of the medians.", "An element's sites are numbered in the order in which the structure lists them.", "The heat capacity and the diffusivity too are the vibrations' alone.", "Wavevectors q are in the reciprocal axes of the conventional cell.", "The remaining notes are on the crystal's structure and ground state.", "In our tests on oxides, the gap in r²SCAN with a U missed measured ones by 0.5 eV on average, and was about as often too wide as too narrow.", "r²SCAN+U can choose the wrong magnetic order, or give one to a crystal that really has none."], "caution": "Some of these results are doubtful; see the notes after them.", "values": {"conductivity_W_per_m_K": 2.6, "conductivity_by_axis_W_per_m_K": {"a": 2.6, "b": 2.4, "c": 2.9}, "isotopically_pure_conductivity_W_per_m_K": 2.7, "conductivity_in_100_nm_grains_W_per_m_K": 2.1, "conductivity_by_axis_within_one_100_nm_grain_W_per_m_K": {"a": 2.1, "b": 1.9, "c": 2.3}, "frequency_below_which_heat_is_carried_in_100_nm_grains_cm-1": {"50%": 73, "90%": 209}, "percent_of_heat_by_the_lowest_three_branches_in_100_nm_grains": 73, "lattice_thermal_diffusivity_mm2_per_s": 0.88, "isochoric_heat_capacity_MJ_per_m3_K": 3.0, "heat_carriers": {"median_free_path_nm": 20, "median_speed_km_per_s": 3.8, "median_lifetime_ps": 5.3, "percent_of_heat_capacity_that_carries_half_the_heat": 0.33}, "frequency_below_which_heat_is_carried_cm-1": {"50%": 62, "90%": 171}, "percent_of_heat_by_frequency_cm-1": {"0 to 50": 27, "50 to 100": 53, "100 to 150": 8, "150 to 200": 4, "200 to 250": 2, "250 to 300": 1, "over 300": 4}, "percent_of_heat_by_branch": {"1": 21, "2": 38, "3": 20, "4": 1, "5": 1, "6": 1, "7 to 120": 18}, "modes_that_carry_the_most_heat": [{"branch": 2, "at": "q = (0, 0, 1/5)", "equivalent_wavevectors": 2, "frequency_cm-1": 47, "speed_km_per_s": 4.5, "lifetime_ps": 22, "percent_of_heat": 7.6}, {"branch": 2, "at": "q = (1/5, 0, 0)", "equivalent_wavevectors": 2, "frequency_cm-1": 39, "speed_km_per_s": 4.5, "lifetime_ps": 22, "percent_of_heat": 6.0}, {"branch": 2, "at": "q = (0, 1/5, 1/5)", "equivalent_wavevectors": 4, "frequency_cm-1": 56, "speed_km_per_s": 4.2, "lifetime_ps": 12, "percent_of_heat": 5.3}, {"branch": 3, "at": "q = (0, 1/5, 0)", "equivalent_wavevectors": 2, "frequency_cm-1": 54, "speed_km_per_s": 6.5, "lifetime_ps": 9.8, "percent_of_heat": 5.0}, {"branch": 3, "at": "q = (1/5, 1/5, 0)", "equivalent_wavevectors": 4, "frequency_cm-1": 76, "speed_km_per_s": 6.2, "lifetime_ps": 5.4, "percent_of_heat": 4.7}, {"branch": 3, "at": "q = (0, 0, 1/5)", "equivalent_wavevectors": 2, "frequency_cm-1": 71, "speed_km_per_s": 6.4, "lifetime_ps": 5.5, "percent_of_heat": 3.8}, {"branch": 3, "at": "q = (1/5, 0, 0)", "equivalent_wavevectors": 2, "frequency_cm-1": 58, "speed_km_per_s": 6.7, "lifetime_ps": 5.6, "percent_of_heat": 3.2}, {"branch": 1, "at": "q = (0, 1/5, 1/5)", "equivalent_wavevectors": 4, "frequency_cm-1": 51, "speed_km_per_s": 3.7, "lifetime_ps": 9.4, "percent_of_heat": 3.2}], "heat_capacity_weighted_anharmonic_linewidth_percent_of_frequency": 5.1, "that_linewidth_without_four_phonon_scattering_percent": 3.3, "cubic_forces_at_classical_thermal_displacements_percent_of_harmonic": 21, "four_phonon_percent_of_heat_carrying_phonons_scattering": 16, "tunnelling_percent_of_conductivity": 24}, "structure": {"cell": {"a": 7.901, "b": 8.243, "c": 6.555}, "sites": [["Na", "4e", 0, 0, 0.2395], ["Na", "4g", 0.2572, 0.2492, 0], ["Li", "4g", 0.2673, 0.9144, 0], ["Li", "8h", 0.0136, 0.3521, 0.2574], ["Fe", "4g", 0.2262, 0.6217, 0], ["O", "4g", 0.0477, 0.7771, 0], ["O", "4g", 0.4409, 0.7247, 0], ["O", "8h", 0.1962, 0.5093, 0.2458]], "relaxed_in": "r²SCAN+U (U = 2.5 eV on Fe)", "starting_structure": "a calculated one from the Materials Project"}, "ground_state": {"method": "r²SCAN+U", "program": "dft", "energy_above_hull_meV_per_atom": 0, "magnetic_order": "antiferromagnetic"}, "notes_on_the_results": {"notes": ["The conductivity would be 22% higher without four-phonon scattering, and unchanged in the relaxation-time approximation.", "Our own correction for the longest sound waves, which phono3py's mesh samples poorly, gives 18% of the conductivity.", "The grains' walls are taken to scatter every phonon. The conductivity in grains includes 0.62 W/(m K) of tunnelling, which was calculated again with the walls' scattering added to the modes' widths. The values by axis within one grain include tunnelling.", "Tunnelling isn't calculated again for the mean values without four-phonon scattering and with one isotope of each element, but is held at 0.62 W/(m K).", "By the fitted force constants, the lowest optical mode at Γ is 86 cm⁻¹, moving the atoms mostly along c, with 70% of its kinetic energy on Na (70% on Na2) and 21% on O (21% on O3); and the lowest mode of the waves that double the cell, at q = (0, 1/2, 0), is 66 cm⁻¹, moving the atoms mostly along c, with 34% of its kinetic energy on O (24% on O3), 31% on Fe, 24% on Na (13% on Na1 and 11% on Na2) and 10% on Li. A mode can be low because its atoms are heavy, so these shares needn't show which atom is held most loosely.", "At 300 K its phonons are strongly damped. Heat then also shifts their frequencies, which is left out, and can change the value by a third or more.", "A separate calculation of its harmonic spectrum, by frozen waves, found no imaginary mode at its own wavevectors."]}, "run_times": {"this_property": ["Drawing of randomly displaced supercells: 4 s on 4 vCPUs (AMD EPYC).", "r²SCAN+U single point, 40 runs (spin-polarised): from 16 s (120 atoms, 4 k-points) to 2.3 min (200 atoms, 2×2×2 k-mesh) on 16 vCPUs, summing to 27 min.", "PBEsol+U single point (40 atoms, 24 k-points, spin-polarised): 30 s on 4 vCPUs (AMD EPYC).", "PBEsol+U single point (40 atoms, 96 k-points, spin-polarised): 22 s on 16 vCPUs (AMD EPYC).", "PBEsol+U relaxation (40 atoms, 24 k-points, spin-polarised, 5 steps): 19 s on 16 vCPUs (AMD EPYC).", "PBEsol+U single point with band energies, 2 runs (40 atoms, 96 k-points, spin-polarised): 24 s (bands at 4 k-points) and 62 s (bands at 57 k-points) on 16 vCPUs (AMD EPYC).", "PBEsol+U DFPT permittivity and Born charges with their ground state (40 atoms, 36 k-points, further k-points of its own for the field's response, spin-polarised): 73 s on 16 vCPUs (AMD EPYC).", "phono3py and FourPhonon, phonon Boltzmann transport with three-phonon scattering and randomly sampled four-phonon processes, after a fit of force constants to given forces (40 atoms, 125 three-phonon q-points): 8.2 min on 16 vCPUs (AMD EPYC).", "Together these used 10 vCPU-hours."]}}